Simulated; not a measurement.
{"material": "P6₃/mmc NiSb(10-10) on P6₃/mmc Ho(0001)", "family": "joints between two conductors", "design": {"substrate": "Ho", "film": "NiSb", "fit": 1}, "method": "One abrupt interface between two stoichiometric slabs in vacuum, at 0 K, with the film strained to the substrate. Indices are on the axes of each space group's standard setting. Each crystal was relaxed beforehand in r²SCAN+rVV10 in VASP. The learned potential PET-MAD ranked its faces and endings, and with D3 chose the arrangement, and but for magnetic metals and some other magnets set the film's thinning and inner displacements and each slab's far face, which DFT holds as they are. r²SCAN+rVV10 in our DFT code (PAW, 480 eV, dipole correction) relaxed up to 6 Å on each side of the interface, and the same atoms of each slab alone, for up to three pairs of endings. The values are those of the pair with the highest work of separation less the cost of its two cuts, which is the potential's less what the bare slabs gain in DFT.", "check_against_measurements": {"summary": "The works were compared with published values for 30 pairs. The 6 pairs of solid elements, whose values rest on estimated surface energies, were 0.27 J/m² off (root mean square), but the 24 of a metal on a carbide, nitride or boride, mostly measured as liquid drops and then raised by 28% (the median by which the solid metals' calculated surface energies exceed their liquids' measured surface tensions), were 1.3 J/m² too high on average, and their differences hardly beat predicting none (1.15 against 1.26 J/m²). The work functions of 41 faces, nearly all of elements, were 0.31 eV off, and 0.11 eV too low on average. Works between other compounds, and the distance, are unchecked. About a fifth of the library was added after this comparison: most of its magnets, ordered alloys and semimetals, every crystal of over 24 atoms, and those with Pr, Nd or a noble gas.", "properties": {"work of separation": {"bar": "missed, with an error in a change of 1.18 J/m², against a bar of 0.45 and 1.44 for predicting no change", "least_change_taken_as_resolved": "1.45 J/m²"}, "contact potential": {"bar": "missed, with an error in a change of 0.41 eV, against a bar of 0.30 and 0.82 for predicting no change", "least_change_taken_as_resolved": "0.45 eV"}}}, "known_limit": "Where our DFT code holds a lanthanide's 4f shell in the core, it uses pslibrary's PAW files with an added f projector. That projector was set by agreement with VASP, so a repeat in VASP isn't wholly independent.", "warnings": ["The 4f electrons of Ho are held in the core, as for a trivalent atom, by pslibrary's PAW files with an added f projector that was set by agreement with VASP.", "Nothing tests how far the two crystals would react in time, or whether this interface could be grown. Other faces, endings or oxygen contents can give very different values."], "substrate": {"formula": "Ho", "space_group": "P6_3/mmc", "lattice_lengths_A": [3.595, 3.595, 5.544], "face": "(0001)", "cells_in_the_ending": 1, "outer_planes_before_relaxing": "Ho, Ho at 2.8 Å", "bare_work_function_eV": 3.36}, "film": {"formula": "NiSb", "space_group": "P6_3/mmc", "lattice_lengths_A": [3.915, 3.915, 5.102], "face": "(10-10)", "cells_in_the_ending": 1, "outer_planes_before_relaxing": "Sb, Ni₂ at 1.1 Å, Sb at 2.3 Å", "on_the_relaxed_bare_face": "each element's outermost atom lies at a depth of 0.0 Å for Sb and 1.1 Å for Ni", "note": "The lattice lengths are the unstrained crystal's, and the bare levels the strained film's.", "bare_work_function_eV": 4.74}, "fit": "5 cells of NiSb(10-10) on 9 of Ho(0001), with [2-423] along [5-4-10], in 100.7 Å² and 125 atoms; the film is strained by +2.4% and −1.5% in the plane and −0.2% along its normal", "values": {"work_of_separation_J_per_m2": 2.79, "shortest_distance_across_A": 2.89, "contact_potential_eV": 1.37}, "standard_errors": {}, "definitions": {"work_of_separation_J_per_m2": "The energy to part the interface into two relaxed slabs, with the film still strained.", "shortest_distance_across_A": "The shortest distance between an atom of the substrate and one of the film.", "contact_potential_eV": "The film's work function less the substrate's, on the bare faces that join."}, "search": ["the learned potential PET-MAD, with D3's dispersion, relaxed 32 placings, and has a work of separation of 2.75 J/m² for this one", "Ho ends, before relaxing and in one cell of its face, in Ho, Ho at 2.8 Å", "NiSb ends, before relaxing and in one cell of its face, in Sb, Ni₂ at 1.1 Å, Sb at 2.3 Å", "the potential has no spin, and was given Y in place of Ho"], "other_endings": [], "bonding": "shortest distance across 2.89 Å (Sb–Ho, the film's atom first); contacts within 1.17 times their covalent radii and 0.7 Å of both atoms' shortest: Sb–Ho 19.9 per nm² at 2.89–3.41 Å, Ni–Ho 20.9 per nm² at 2.99–3.54 Å", "structure": {"cell_A": [[-1.797, 9.339, 0.0], [-10.784, 0.0, 0.0], [0.0, 0.0, 40.32]], "symbols": "Ho Ho Ho Ho Ho Ho Ho Ho Ho Ho Ho Ho Ho Ho Ho Ho Ho Ho Ho Ho Ho Ho Ho Ho Ho Ho Ho Ho Ho Ho Ho Ho Ho Ho Ho Ho Ho Ho Ho Ho Ho Ho Ho Ho Ho Sb Ni Ni Sb Sb Ni Ni Sb Sb Ni Ni Sb Sb Ni Ni Sb Sb Ni Ni Sb Sb Ni Ni Sb Sb Ni Ni Sb Sb Ni Ni Sb Sb Ni Ni Sb Sb Ni Ni Sb Sb Ni Ni Sb Sb Ni Ni Sb Sb Ni Ni Sb Sb Ni Ni Sb Sb Ni Ni Sb Sb Ni Ni Sb Sb Ni Ni Sb Sb Ni Ni Sb Sb Ni Ni Sb Sb Ni Ni Sb", "substrate_atoms": 45, "positions_from_the_learned_potential_A": [[-5.39, 1.02, 7.43], [-7.19, 2.07, 10.19], [-5.39, 1.04, 13.06], [-7.24, 2.14, 15.99], [-5.32, 1.11, 18.46], [-7.19, 4.14, 7.43], [-8.99, 5.19, 10.19], [-7.19, 4.15, 13.06], [-8.96, 5.07, 15.85], [-6.97, 4.1, 19.36], [-8.99, 7.25, 7.43], [-10.78, 8.3, 10.19], [-8.99, 7.26, 13.06], [-10.67, 8.36, 15.89], [-9.11, 6.93, 18.62], [-1.8, 1.02, 7.43], [-3.59, 2.07, 10.19], [-1.8, 1.04, 13.06], [-3.52, 2.2, 15.85], [-2.35, 1.26, 19.14], [-3.59, 4.14, 7.43], [-5.39, 5.19, 10.19], [-3.59, 4.15, 13.06], [-5.46, 5.23, 16.05], [-3.4, 4.59, 18.63], [-5.39, 7.25, 7.43], [-7.19, 8.3, 10.19], [-5.39, 7.26, 13.06], [-7.18, 8.29, 15.88], [-5.47, 7.39, 19.39], [-8.99, 1.02, 7.43], [-10.78, 2.07, 10.19], [-8.99, 1.04, 13.06], [-10.82, 1.86, 15.91], [-8.3, 0.87, 19.21], [-10.78, 4.14, 7.43], [-1.8, 5.19, 10.19], [-10.78, 4.15, 13.06], [-1.64, 5.28, 15.94], [-10.69, 3.57, 18.7], [-1.8, 7.25, 7.43], [-3.59, 8.3, 10.19], [-1.8, 7.26, 13.06], [-3.76, 8.31, 16.02], [-1.78, 8.03, 18.67], [-7.66, 2.03, 32.89], [-9.03, 9.04, 31.76], [-9.52, 0.63, 31.76], [-2.45, 8.57, 30.86], [-8.38, 0.16, 29.55], [-9.72, 7.16, 28.5], [-12.07, 8.1, 28.5], [-10.71, 1.1, 27.4], [-7.66, 2.03, 26.24], [-8.99, 9.05, 25.15], [-9.54, 0.64, 25.15], [-2.45, 8.57, 24.05], [-8.36, 0.25, 22.89], [-6.53, 1.64, 21.66], [-8.83, 2.6, 21.67], [-10.73, 1.11, 20.79], [-1.55, 3.9, 32.89], [-1.12, 1.56, 31.76], [-3.41, 2.5, 31.76], [-5.32, 1.1, 30.86], [-2.27, 2.03, 29.55], [-3.61, 9.03, 28.5], [-4.16, 0.63, 28.5], [-4.6, 2.96, 27.4], [-1.55, 3.9, 26.24], [-1.1, 1.56, 25.15], [-3.45, 2.49, 25.15], [-5.32, 1.09, 23.98], [-2.28, 1.94, 22.89], [-11.22, 3.4, 21.85], [-2.7, 4.26, 21.86], [-4.53, 2.89, 20.76], [-6.22, 5.77, 32.89], [-5.8, 3.43, 31.76], [-8.08, 4.36, 31.76], [-9.99, 2.96, 30.86], [-6.94, 3.9, 29.55], [-6.48, 1.56, 28.5], [-8.83, 2.5, 28.5], [-9.28, 4.83, 27.4], [-6.22, 5.77, 26.24], [-5.78, 3.42, 25.12], [-8.1, 4.37, 25.12], [-9.99, 2.97, 24.06], [-6.95, 3.94, 22.82], [-5.06, 5.28, 21.61], [-7.37, 6.25, 21.62], [-9.45, 4.99, 20.89], [-10.89, 7.64, 32.89], [-10.47, 5.3, 31.76], [-1.97, 6.23, 31.76], [-3.88, 4.83, 30.86], [-11.61, 5.77, 29.55], [-11.16, 3.43, 28.5], [-2.72, 4.37, 28.5], [-3.16, 6.7, 27.4], [-10.89, 7.63, 26.24], [-10.43, 5.31, 25.17], [-2.01, 6.23, 25.17], [-3.91, 4.82, 24.04], [-11.61, 5.77, 22.94], [-9.75, 7.28, 21.86], [-12.01, 8.15, 21.83], [-2.96, 6.55, 20.86], [-2.98, 0.16, 32.89], [-4.36, 7.17, 31.76], [-6.64, 8.1, 31.76], [-8.56, 6.7, 30.86], [-5.5, 7.63, 29.55], [-5.05, 5.3, 28.5], [-7.4, 6.24, 28.5], [-7.84, 8.57, 27.4], [-2.98, 0.16, 26.24], [-4.34, 7.16, 25.12], [-6.66, 8.11, 25.12], [-8.53, 6.71, 24.04], [-5.48, 7.59, 22.82], [-3.61, 8.93, 21.66], [-4.1, 0.54, 21.64], [-7.91, 8.62, 20.74]], "relaxed_positions_A": [[-5.39, 1.02, 7.43], [-7.19, 2.07, 10.19], [-5.39, 1.04, 13.06], [-7.29, 2.16, 15.95], [-5.35, 1.1, 18.36], [-7.19, 4.14, 7.43], [-8.99, 5.19, 10.19], [-7.19, 4.15, 13.06], [-8.99, 5.09, 15.77], [-6.97, 4.09, 19.29], [-8.99, 7.25, 7.43], [-10.78, 8.3, 10.19], [-8.99, 7.26, 13.06], [-10.65, 8.37, 15.82], [-9.16, 6.92, 18.51], [-1.8, 1.02, 7.43], [-3.59, 2.07, 10.19], [-1.8, 1.04, 13.06], [-3.53, 2.19, 15.81], [-2.38, 1.3, 19.12], [-3.59, 4.14, 7.43], [-5.39, 5.19, 10.19], [-3.59, 4.15, 13.06], [-5.46, 5.22, 15.92], [-3.42, 4.61, 18.49], [-5.39, 7.25, 7.43], [-7.19, 8.3, 10.19], [-5.39, 7.26, 13.06], [-7.23, 8.26, 15.8], [-5.45, 7.38, 19.33], [-8.99, 1.02, 7.43], [-10.78, 2.07, 10.19], [-8.99, 1.04, 13.06], [-10.84, 1.81, 15.8], [-8.28, 0.83, 19.18], [-10.78, 4.14, 7.43], [-1.8, 5.19, 10.19], [-10.78, 4.15, 13.06], [-1.66, 5.31, 15.84], [-10.66, 3.54, 18.57], [-1.8, 7.25, 7.43], [-3.59, 8.3, 10.19], [-1.8, 7.26, 13.06], [-3.83, 8.31, 15.93], [-1.84, 8.12, 18.53], [-7.64, 2.03, 32.78], [-9.02, 9.03, 31.65], [-9.51, 0.62, 31.65], [-2.43, 8.56, 30.75], [-8.36, 0.16, 29.44], [-9.71, 7.16, 28.38], [-12.06, 8.1, 28.38], [-10.7, 1.09, 27.28], [-7.65, 2.03, 26.13], [-8.97, 9.04, 25.02], [-9.54, 0.63, 25.03], [-2.45, 8.57, 23.9], [-8.35, 0.26, 22.77], [-6.52, 1.64, 21.53], [-8.81, 2.61, 21.52], [-10.73, 1.13, 20.7], [-1.53, 3.9, 32.78], [-1.11, 1.56, 31.65], [-3.4, 2.49, 31.65], [-5.31, 1.09, 30.75], [-2.25, 2.03, 29.44], [-3.6, 9.03, 28.38], [-4.15, 0.63, 28.38], [-4.59, 2.96, 27.28], [-1.53, 3.9, 26.13], [-1.08, 1.55, 25.03], [-3.45, 2.48, 25.03], [-5.31, 1.09, 23.84], [-2.28, 1.94, 22.78], [-11.2, 3.38, 21.75], [-2.68, 4.26, 21.75], [-4.52, 2.9, 20.65], [-6.21, 5.76, 32.78], [-5.78, 3.43, 31.65], [-8.07, 4.36, 31.65], [-9.98, 2.96, 30.75], [-6.93, 3.9, 29.44], [-6.47, 1.56, 28.38], [-8.82, 2.5, 28.38], [-9.26, 4.83, 27.28], [-6.21, 5.76, 26.13], [-5.76, 3.42, 25.0], [-8.09, 4.37, 25.0], [-9.96, 2.96, 23.92], [-6.92, 3.94, 22.7], [-5.03, 5.29, 21.48], [-7.37, 6.24, 21.49], [-9.47, 4.98, 20.77], [-10.88, 7.63, 32.78], [-10.46, 5.3, 31.65], [-1.96, 6.23, 31.65], [-3.87, 4.83, 30.75], [-11.6, 5.76, 29.44], [-11.14, 3.42, 28.38], [-2.71, 4.37, 28.38], [-3.15, 6.7, 27.28], [-10.88, 7.63, 26.13], [-10.41, 5.3, 25.06], [-2.01, 6.23, 25.05], [-3.9, 4.82, 23.9], [-11.6, 5.77, 22.84], [-9.73, 7.27, 21.76], [-11.99, 8.17, 21.71], [-2.9, 6.53, 20.73], [-2.97, 0.16, 32.78], [-4.35, 7.17, 31.65], [-6.63, 8.1, 31.65], [-8.54, 6.7, 30.75], [-5.49, 7.63, 29.44], [-5.03, 5.29, 28.38], [-7.38, 6.23, 28.38], [-7.82, 8.56, 27.28], [-2.97, 0.16, 26.13], [-4.33, 7.16, 25.0], [-6.65, 8.11, 25.0], [-8.5, 6.71, 23.91], [-5.47, 7.59, 22.7], [-3.61, 8.91, 21.5], [-4.11, 0.54, 21.52], [-7.9, 8.61, 20.63]], "largest_force_eV_per_A": 0.028}, "run_times": ["structure search with the learned potential PET-MAD and D3 (125 atoms): 192 s on 16 vCPUs (AMD EPYC).", "r²SCAN+rVV10 relaxation of a slab in our DFT code, 3 runs (45 to 125 atoms): 41 to 371 s each on 16 vCPUs (Intel Xeon).", "r²SCAN+rVV10 single point of a slab in our DFT code, 3 runs (45 to 125 atoms): 102 to 582 s each on 16 vCPUs (Intel Xeon)."]}